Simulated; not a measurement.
{"formula": "SrCuPdF6", "space_group": "C2", "property": "electric field gradients and quadrupole couplings", "method": {"name": "r²SCAN+U (U = 3 eV on Cu)", "program": "dft", "known_error": "In our tests on 74 crystals, none a known magnet or with a U, 83 quadrupole couplings lay typically 10% from the measured ones, but small ones can be far off, and in four salts with nearly degenerate d orbitals Fe's Mössbauer splittings were mostly 1.6 to 3 times too large."}, "notes": ["The gradients are for atoms at rest. Vzz is the tensor's principal value of largest size. A coupling is the size of eQVzz/h, for the isotope's tabulated quadrupole moment Q (Stone, IAEA, INDC(NDS)-0833, 2021). A site's number counts its element's sites in the structure's order.", "The gradients are those of the magnetic state, whose order, uneven filling of the orbitals or slight distortion can give a site a gradient or an asymmetry that the structure's symmetry forbids. Where it makes a site's atoms differ, the largest is given. An NQR line leaves out the hyperfine field of that order, which would split it.", "The remaining notes are on the crystal's structure and ground state.", "r²SCAN+U can choose the wrong magnetic order, or give one to a crystal that really has none.", "Where Cu is beyond divalent, the gap and the moments can be false: r²SCAN with a U gave both to LaCuO₃, whose films are paramagnetic metals (Wang et al., arXiv:2504.07369, 2025).", "With a U, an order of the d orbitals can distort a crystal far more than it really does."], "caution": "The crystal's structure or ground state is in some doubt; see the notes after the results.", "structure": {"cell": {"a": 5.374, "b": 9.636, "c": 5.212, "beta": 91.18}, "sites": [["Sr", "2a", 0, 0, 0], ["Cu", "2b", 0, 0.665, 0.5], ["Pd", "2b", 0, 0.333, 0.5], ["F", "4c", 0.1463, 0.5036, 0.2808], ["F", "4c", 0.1629, 0.8161, 0.27], ["F", "4c", 0.2024, 0.1686, 0.2944]], "relaxed_in": "r²SCAN+U (U = 3 eV on Cu)", "starting_structure": "a calculated one from the Alexandria database"}, "values": {"sites": {"Sr": {"Vzz_1e21_V_per_m2": -2.56, "asymmetry": 0.14, "isotope": "87Sr", "quadrupole_coupling_size_MHz": 18.9, "highest_NQR_line_MHz": 3.14}, "Cu": {"Vzz_1e21_V_per_m2": 29.9, "asymmetry": 0.02, "Vzz_axis": "towards a neighbouring F", "isotope": "63Cu", "quadrupole_coupling_size_MHz": 159, "highest_NQR_line_MHz": 79.5}, "Pd": {"Vzz_1e21_V_per_m2": null}, "F1": {"Vzz_1e21_V_per_m2": -6.76, "asymmetry": 0.73}, "F2": {"Vzz_1e21_V_per_m2": -6.48, "asymmetry": 0.61}, "F3": {"Vzz_1e21_V_per_m2": -8.21, "asymmetry": 0.56}}}, "ground_state": {"method": "r²SCAN+U", "program": "dft", "energy_above_hull_meV_per_atom": 57, "magnetic_order": "ferromagnetic", "kind_of_order_is_decided_in_this_method": false}, "notes_on_the_results": {"notes": ["In 10²¹ V/m², Vzz comes out as −2.73 (asymmetry 0.05) at Pd. That isn't given as a value, since it's what is left of large parts that cancel, on which our codes have disagreed.", "By Löwdin's projections, Cu's d orbitals hold 9.14 electrons, and dxy + dx²−y² − (dxz + dyz)/2 − dz² is +0.82, with z along the axis of Vzz. These counts move charge from anions to cations, so they compare only between sites with like neighbours, and to about 0.03 electron. A positive imbalance makes Vzz more positive, but uneven p orbitals, which aren't counted, often outweigh it.", "The remaining notes are on the crystal's structure and ground state.", "The crystal's relaxation began in space group P312 with 9 atoms in the primitive cell, and didn't keep that symmetry.", "The magnetic order is undecided, since the lowest states are too close to rank with confidence.", "The gap depends on the order: in r²SCAN+U and on the same k-points, another state, with opposed spins and no net moment, has a gap that is 0.09 eV wider.", "The electrons with a U may settle in several states, and this is the lowest that a search found in this cell.", "The crystal has moments on Pd, which has no U, and in our tests on such compounds the gap in r²SCAN+U was typically a third of HSE06's."]}, "run_times": {"this_property": ["r²SCAN+U single point with electric field gradients (9 atoms, 288 k-points, spin-polarised): 26 s on 16 vCPUs (AMD EPYC).", "r²SCAN+U single point (9 atoms, 288 k-points, spin-polarised): 31 s on 16 vCPUs (AMD EPYC).", "Together these used 15 vCPU-minutes."]}}